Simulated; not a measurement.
{"formula": "C11H19ClN2Pd", "space_group": "P-1", "property": "spin–orbit splittings at the band edges", "method": {"name": "r²SCAN with spin–orbit coupling", "program": "dft", "known_error": "In our tests on 11 semiconductors with no atom heavier than tellurium, r²SCAN's split-off energies were typically 5% under the measured ones (in Carrier and Wei, arXiv:cond-mat/0403409), while its gaps are usually too narrow, and its spin splittings have had only one test against measurement (Sakano et al., arXiv:1205.3005)."}, "notes": ["The bands, and so the gap, were made self-consistent with spin–orbit coupling, with no atom moved.", "The crystal has an inversion, which with time reversal keeps every level twofold, so no band's spins are split.", "Coordinates of k are in the reciprocal axes of the conventional cell.", "The remaining notes are on the crystal's structure and ground state.", "In a crystal of molecules, the gap in r²SCAN+rVV10 was typically 35 to 45% narrower than by G₀W₀ in our tests."], "structure": {"cell": {"a": 7.688, "b": 8.198, "c": 10.283, "alpha": 90.22, "beta": 86.87, "gamma": 66.58}, "sites": [["N", "2i", 0.0723, 0.2295, 0.3966], ["N", "2i", 0.1894, 0.3186, 0.1657], ["H", "2i", 0.0403, 0.8577, 0.8574], ["H", "2i", 0.0664, 0.6761, 0.424], ["H", "2i", 0.1246, 0.0932, 0.0056], ["H", "2i", 0.1445, 0.9264, 0.12], ["H", "2i", 0.1329, 0.6568, 0.203], ["H", "2i", 0.1352, 0.0614, 0.6953], ["H", "2i", 0.1706, 0.3416, 0.0686], ["H", "2i", 0.3036, 0.584, 0.5203], ["H", "2i", 0.2665, 0.5787, 0.0538], ["H", "2i", 0.3144, 0.3626, 0.5324], ["H", "2i", 0.3371, 0.3801, 0.3093], ["H", "2i", 0.3853, 0.046, 0.1509], ["H", "2i", 0.3761, 0.6286, 0.1864], ["H", "2i", 0.3687, 0.6664, 0.8323], ["H", "2i", 0.3986, 0.8132, 0.5704], ["H", "2i", 0.4371, 0.4427, 0.6412], ["H", "2i", 0.4542, 0.8494, 0.3319], ["H", "2i", 0.4068, 0.8644, 0.8177], ["H", "2i", 0.4652, 0.7403, 0.9617], ["Pd", "2i", 0.0776, 0.5609, 0.7116], ["C", "2i", 0.0469, 0.2136, 0.5252], ["C", "2i", 0.1081, 0.0682, 0.1088], ["C", "2i", 0.1604, 0.066, 0.5911], ["C", "2i", 0.2176, 0.0992, 0.329], ["C", "2i", 0.2385, 0.1272, 0.1855], ["C", "2i", 0.2739, 0.5741, 0.1598], ["C", "2i", 0.3093, 0.4793, 0.5872], ["C", "2i", 0.3069, 0.9305, 0.5219], ["C", "2i", 0.3364, 0.383, 0.2027], ["C", "2i", 0.337, 0.9487, 0.3892], ["C", "2i", 0.4644, 0.7302, 0.8557], ["Cl", "2i", 0.2422, 0.3246, 0.8422]], "relaxed_in": "r²SCAN+rVV10", "starting_structure": "a measured one from the Crystallography Open Database"}, "values": {"r²SCAN_gap_without_the_coupling_eV": 2.76, "r²SCAN_gap_with_the_coupling_eV": 2.71, "valence_top_at": "near k = (0.42, −0.17, 0.5)", "conduction_bottom_at": "Γ", "valence_spin_splitting_meV": 0, "valence_spin_splitting_coefficient_α_eV_Å": 0, "conduction_spin_splitting_meV": 0, "conduction_spin_splitting_coefficient_α_eV_Å": 0}, "ground_state": {"method": "r²SCAN+rVV10", "program": "dft", "energy_above_hull_meV_per_atom": 135, "magnetic_order": "none"}, "notes_on_the_results": {"notes": ["Without the coupling, neither edge is a threefold level that lies clear of the other bands, so no split-off energy is given.", "The remaining notes are on the crystal's structure and ground state.", "Its volume ends 8% smaller than in the measured structure from which it began. The calculation leaves out thermal and zero-point expansion."]}, "run_times": {"this_property": ["r²SCAN single point, 2 runs (68 atoms): 5 s (18 k-points) and 39 s (75 k-points) on 16 vCPUs.", "r²SCAN single point with band energies, 2 runs (68 atoms, 18 k-points): 16 s (bands at 37 k-points) and 21 s (bands at 88 k-points) on 16 vCPUs (AMD EPYC).", "r²SCAN+SOC single point with band energies (68 atoms, 18 k-points, with a search for the band edges over many further k-points): 19 s on 16 vCPUs (AMD EPYC).", "Together these used 27 vCPU-minutes."]}}